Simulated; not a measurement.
{"formula": "Na2Li2TcO4", "space_group": "C2/m", "property": "magnetic ordering temperature, exchange couplings and magnons", "method": {"name": "r²SCAN fit to collinear orders' energies, with a classical Monte Carlo", "program": "The DFT code and UppASD 6.0.2", "known_error": "On insulators in our tests, it came within a quarter of the measured ordering temperature for 8 of 17, and was mostly too high."}, "notes": ["These values belong to the calculated collinear order, which may well not be the real one, and another order would have others.", "The couplings are from the energies of collinear orders, with the relaxed crystal held. 16 runs were made, in cells of up to 36 atoms. The k-meshes have 24 to 60 points. The order's distortion, which is averaged out of the structure, is left out of these runs too. It lowers the calculated order, so the model can understate that order's stability and its ordering temperature.", "The model leaves out anisotropy, which can hold a collinear order against a small gain.", "The Curie–Weiss temperature is much rougher than an ordering temperature, and can have the wrong sign where couplings compete.", "A coupling's neighbours are the number of such pairs that an atom of its first site has, on average.", "With the same couplings, quantum spins S would have mean-field and Curie–Weiss temperatures (S + 1)/S times as large as these classical ones.", "The remaining notes are on the crystal's structure and ground state.", "r²SCAN can choose the wrong magnetic order, or give one to a crystal that really has none."], "caution": "Some of these results are doubtful; see the notes after them.", "structure": {"cell": {"a": 10.764, "b": 3.109, "c": 7.689, "beta": 128.35}, "sites": [["Na", "4i", 0.1736, 0, 0.7853], ["Li", "4i", 0.3441, 0, 0.6213], ["Tc", "2a", 0, 0, 0], ["O", "4i", 0.2154, 0, 0.3022], ["O", "4i", 0.4376, 0, 0.111]], "relaxed_in": "r²SCAN", "starting_structure": "a calculated one from the Alexandria database"}, "values": {"neel_temperature_K": null, "mean_field_temperature_K": null, "curie_weiss_temperature_K": -101, "model_keeps_the_order": false, "magnon_bandwidth_meV": null, "mean_spins_with_what_they_induce_μB": {"Tc": 3.0}, "chief_couplings": [{"pair": "Tc–Tc", "distance_Å": 3.11, "neighbours": 2, "spins": "half opposed", "J_meV": -10.6}, {"pair": "Tc–Tc", "distance_Å": 6.22, "neighbours": 2, "spins": "opposed", "J_meV": -2.6}, {"pair": "Tc–Tc", "distance_Å": 6.26, "neighbours": 4, "spins": "25% opposed", "J_meV": 0.09}]}, "ground_state": {"method": "r²SCAN", "program": "dft", "energy_above_hull_meV_per_atom": 21, "magnetic_order": "antiferromagnetic"}, "notes_on_the_results": {"notes": ["They are fitted to E = −Σ J e·e over pairs of unit vectors, so a positive J favours parallel spins. There are 5 couplings, out to 7.1 Å, which take in those of longer bonds. Of the couplings, 2 are too small to tell from none, and taken as none. The fit misses the energies by 0.10 meV per spin, where those energies span 21 meV per spin. One of the orders lies 5.3 meV per spin below the calculated order.", "All of one atom's couplings add up to: Tc +5.38 meV. In such a sum each counts as positive where it favours this order. In the model, parallel spins lie 16 meV per spin above this order, with the structure held.", "Cooled in UppASD, the model ends in a spiral or canted state, 5.3 meV per spin below this order. That gain is 66.3% of the cooled state's energy. In that state the Tc–Tc pairs at 3.11 Å that are parallel in this order have a mean cosine of −0.98, and the Tc–Tc pairs at 6.22 Å that are opposed in this order have a mean cosine of +0.91.", "In a classical Monte Carlo (UppASD) it is disordered even at a twenty-fifth of the 62 K of mean field, so no ordering temperature or magnons are given. Its couplings of over a twentieth of the strongest join the spins only into chains.", "The remaining notes are on the crystal's structure and ground state.", "In its magnetic order, a distortion shifts atoms by up to 0.03 Å, which is averaged out in the structure that is given.", "Without a U, the gap in r²SCAN of a compound with moments on an open d shell can be several times too narrow."]}, "run_times": {"this_property": ["r²SCAN single point, 10 runs (spin-polarised): from 6 s (18 atoms, 48 k-points) to 23 s (36 atoms, 36 k-points) on 16 vCPUs (Intel Xeon), summing to 2.8 min.", "r²SCAN single point, 6 runs (18 atoms, spin-polarised): from 15 s (48 k-points) to 25 s (60 k-points) on 4 vCPUs (Intel Xeon), summing to 1.9 min.", "UppASD, classical Heisenberg Monte Carlo temperature scan with the model's ground state (4 spins and 16 couplings per cell, supercells of some thousands of spins): 21 s on 16 vCPUs (AMD EPYC).", "Together these used 58 vCPU-minutes."]}}